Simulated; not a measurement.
{"film": "amorphous InGaZnO₄ of low density (5.24 g/cm³)", "defect": "one added H", "method": "Plane-wave PAW DFT in VASP 6.6.1, with the potentials In_d, Ga_d_GW, Zn, O and H, at 450 eV, in a periodic amorphous cell of about 72 metal atoms, made self-consistent at the one k-point (¼, ¼, ¼). Each run begins with a rough one in PBEsol, which in a charged cell gives a BRMIX warning, as it starts from neutral atoms. Every run is a single point at a structure that r²SCAN relaxed in our DFT code, in a cell that a learned potential had quenched. A defect's structure is a minimum from a search about one site. It needn't be the lowest there, nor its charge the stable one. The cell has one defect for about 100 O, and a uniform background cancels any charge. Its O are matched to the perfect film's by the least movement, which also names any vacant site, and a distance from the defect is from the nearest of that site and its H. r²SCAN and LAK are meta-GGAs, and HSE06 is a screened hybrid. A shift is a core electron's binding energy, as XPS sees it, less its element's mean in the perfect cell. An initial-state shift has no hole, and is that of the depth of r²SCAN's 1s level, for the metals too. A shift with the hole comes from the cost in total energy of taking an electron from one atom's O 1s, In 3d, Ga 2p or Zn 2p shell and out of the cell, while the valence electrons relax, without spin, and the atoms and the other core electrons are held. That cost less the 1s level's depth is set against its mean over eight O, or two atoms of that metal, drawn at random from the perfect cell, and the difference is added to the initial-state shift. A defect's cell is aligned with the perfect one on the levels of the half of the atoms that lie furthest from the defect. The atoms described are any hydroxyl's O, the nearest metal to any H on metal and, where electrons are trapped, the nearby metal or pair of metals whose spheres gain most s electrons in r²SCAN. Beside an H, those must also match the metals that hold the electrons in our DFT code. If that leaves no O or no metal, the most changed one is added, which is that within 4 Å whose 1s level the defect moves most, up or down. In, Ga and Zn count as bonded to O within 2.65, 2.35 and 2.5 Å, and to H within 2.45, 2.2 and 2.25, and H to O within 1.3.", "film's_making": "The film is modelled by 8 cubic, periodic and stoichiometric cells of 168 atoms, with no surface and no hydrogen of their own. A learned potential cooled each from a melt, at 10 K/ps from 1,900 to 700 K, in a swollen box that it then released, which left it less dense, with wider voids. r²SCAN relaxed the cells to zero pressure, though a cube keeps a shear stress of about 1 GPa, and aged them: it put a vacancy (neutral, and +2) or a proton at each O, or a hydride beside each metal atom, relaxed, undid that and relaxed again, and kept any form that was over 0.04 eV lower with no O–O or metal–metal bond. A wider search can still find lower ones. A sputtered or ALD film isn't made so, and its structure may differ.", "known_errors": "An initial-state shift can have the wrong sign beside a defect: in our first 450 or so defects, r²SCAN's hole added 0.4 to 1.0 eV at a hydroxyl, and took 0.3 to 1.0 eV from a metal with trapped electrons, 0.2 ± 0.1 from a hydride's metal and 0.1 ± 0.2 from an O beside a vacancy. Beside a charged defect that was alone, with no free carriers, the shifts would be roughly 0.2 eV higher for each positive charge and lower for each negative one, which can be 100% of them, and that isn't added. The few drawn atoms leave the zero of the shifts with a hole unsure by about 0.04 eV, or 8% of a shift of 0.5 eV. In five defects' cells, a cutoff of 600 eV or four k-points moved r²SCAN's shifts by at most 0.01 eV, or 2% of their mean size. Between gases, such shifts were within about 5% of those of PySCF with all electrons, though each metal had only two or three gases. No larger cell was tried, and no second code has repeated a film.", "lab_check": "Against hydroxyls' measured O 1s shifts in eight crystalline hydroxides and oxyhydroxides, r²SCAN's were 14% (0.16 eV) off on average, mostly too small, which passes our bar of 25%. LAK's and HSE06's were 12% off. In amorphous InGaZnO₄, ZnGa₂O₄ and ZnAl₂O₄, seven separations of O 1s from a metal's line, less the same in that metal's own oxide, were 92% (0.23 eV) off in r²SCAN, which misses that bar, though the sources themselves scatter by 0.1 to 0.3 eV. The shifts of metal–metal bonds in GaSe and InSe had the right sign and were 33% too small, but are too few for a test. No shift at a vacancy or a hydride was checked.", "series": "XPS shifts: added H atoms in amorphous InGaZnO₄ of low density (5.24 g/cm³)", "cell": {"name": "cell 1, site 128, from a later search", "atoms_with_no_defect": "In24 Ga24 Zn24 O96", "side_Å": 13.43, "film's_density_g/cm³": 5.24}, "charge": "+1", "hydrogen_is": "a hydroxyl", "atoms_within_4_Å_of_the_defect_or_described_below,_by_their_numbers_in_this_cell,_xyz_in_Å": "H 168: 0.00 0.00 0.00; O 89: 0.17 0.17 -0.96; O 104: -0.55 -0.82 1.45; Zn 61: -1.59 0.95 -1.49; Zn 50: 1.62 -1.36 -1.14; O 92: 2.22 -1.36 0.81; Zn 55: 1.59 1.46 -1.69; O 152: -2.02 1.84 0.23; In 22: -2.01 0.62 1.90; Ga 39: 0.92 -1.76 2.10; Zn 70: 2.90 0.45 1.24; O 128: 2.65 1.90 -0.02; O 93: -2.30 -0.71 -2.37; In 13: -1.89 -2.59 1.14; O 83: 2.54 -0.14 -2.26; O 155: 0.76 -2.95 -1.72; O 134: -3.25 -0.98 0.99; In 6: -1.15 -2.54 -2.48; O 140: -0.08 -3.33 1.88; O 97: -1.05 1.25 3.60; O 84: -1.68 2.48 -2.61; O 132: 2.35 0.89 3.09", "about_this_form": ["The film doesn't go back once this defect is undone, so its changes include a lasting rearrangement."], "atoms": [{"line": "O 1s of atom 89", "is": "a hydroxyl's O", "neighbours_(and_how_many_O_each_metal_has)": "Zn at 2.00 Å (4 O), Zn at 2.06 Å (4 O), Zn at 2.11 Å (4 O); H at 0.987 Å", "from_the_defect_Å": 0.99, "in_the_perfect_film": "Zn at 1.99 Å (4 O), Zn at 2.09 Å (4 O), In at 2.16 Å (5 O), In at 2.26 Å (5 O)", "moved_from_there_Å": 1.4, "initial-state_shift_in_r²SCAN_eV": 0.28, "of_which_the_change_from_the_perfect_film_eV": 0.33, "shift_with_the_hole_eV": {"r²SCAN": 0.9, "LAK": 1.0, "HSE06": 0.87}}, {"line": "In 3d of atom 13", "is": "the most changed metal within 4 Å", "neighbours": "O at 2.09, 2.10, 2.11, 2.24 and 2.42 Å; nearest metal Ga at 3.05 Å", "from_the_defect_Å": 3.4, "in_the_perfect_film": "O at 2.06, 2.10, 2.13, 2.14 and 2.26 Å; nearest metal Ga at 2.91 Å", "moved_from_there_Å": 0.94, "initial-state_shift_in_r²SCAN_eV": 0.39, "of_which_the_change_from_the_perfect_film_eV": 0.53, "shift_with_the_hole_eV": {"r²SCAN": 0.34, "LAK": 0.32, "HSE06": 0.37}}], "other_atoms_within_4_Å": {"columns": "the atom (and its neighbours), its distance from the defect in Å, its initial-state shift in r²SCAN, and the change in that from the perfect film, in eV", "rows": ["O 104 (In2Ga) 1.76 -0.31 0.32", "Zn 61 (4 O) 2.38 -0.47 -0.39", "Zn 50 (4 O) 2.40 -0.23 0.07", "O 92 (GaZn3) 2.73 0.41 0.13", "Zn 55 (4 O) 2.74 -0.46 -0.38", "O 152 (InGaZn) 2.75 -0.24 -0.15", "In 22 (5 O) 2.84 -0.57 0.00", "Ga 39 (4 O) 2.89 -0.06 0.19", "Zn 70 (4 O) 3.18 -0.17 0.28", "O 128 (InGaZn2, was GaZn2) 3.26 0.33 0.74", "O 93 (InGaZn, was InGaZn2) 3.38 0.04 -0.05", "O 83 (GaZn2) 3.41 -0.64 -0.28", "O 155 (In2Zn) 3.50 -0.17 0.30", "O 134 (In3Zn) 3.53 0.17 0.10", "In 6 (5 O) 3.73 0.23 0.16", "O 140 (In2Ga) 3.83 -0.24 0.09", "O 97 (In2Zn) 3.96 -0.58 -0.03", "O 84 (In2Zn) 3.98 -0.80 -0.54", "O 132 (InGaZn) 3.98 0.00 0.05"]}, "initial-state_shifts_in_r²SCAN_of_the_cell's_95_O_other_than_a_hydroxyl's": {"mean_change_from_the_perfect_film_of_the_12_within_4_Å_eV": 0.06, "greatest_eV": {"here": 0.72, "at_the_same_sites_in_the_perfect_film": 0.74}, "number_over_+0.8_eV": {"here": 0, "at_the_same_sites_in_the_perfect_film": 0}}, "rough_addition_to_the_shifts_beside_the_defect_if_it_were_alone,_with_no_background_or_free_carriers,_as_a_point_charge_in_the_film's_calculated_static_permittivity_eV": 0.25, "mean_seconds_for_one_hole_on_16_vCPUs,_with_the_last_two_starting_from_r²SCAN's_orbitals": {"the start in PBEsol": 311, "r²SCAN": 484, "LAK": 496, "HSE06": 2842}, "run_times": ["r²SCAN ground state, with core levels and field gradients, in VASP, 2 runs (168 to 169 atoms): 744 to 1,159 s each on 16 vCPUs (AMD EPYC).", "single points with a core hole in r²SCAN, then LAK, then HSE06, in VASP, 2 runs (169 atoms): 3,123 to 5,146 s each on 16 vCPUs (AMD EPYC, Intel Xeon).", "LAK ground state, with core levels and field gradients, in VASP (169 atoms): 835 s on 16 vCPUs (AMD EPYC).", "HSE06 ground state, with core levels and field gradients, in VASP (169 atoms): 2,807 s on 16 vCPUs (Intel Xeon)."]}